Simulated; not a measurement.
{"formula": "Pb2Te3", "space_group": "C2/c", "property": "quasiparticle band gap", "method": {"name": "G₀W₀ from r²SCAN, without phonons or spin–orbit coupling, but for the values that name the coupling", "program": "dft", "known_error": "In our tests on nine simple compounds of Tl, Pb or Bi, G₀W₀ from r²SCAN was 0.3 eV too wide on average with spin–orbit coupling."}, "notes": ["For the gap with spin–orbit coupling, each band edge is moved as the coupling moves it in r²SCAN.", "The DFT code gives the quasiparticle levels, and our own scripts extrapolate them in plane waves and k-points and interpolate them onto a denser mesh of k-points.", "Coordinates of k are in the reciprocal axes of the conventional cell.", "The remaining notes are on the crystal's structure and ground state.", "The ground state's two gaps alone don't show whether spin–orbit coupling has inverted the bands."], "structure": {"cell": {"a": 10.851, "b": 6.929, "c": 9.531, "beta": 108.24}, "sites": [["Pb", "8f", 0.1175, 0.1962, 0.1204], ["Te", "4e", 0, 0.8515, 0.25], ["Te", "8f", 0.166, 0.4003, 0.4332]], "relaxed_in": "r²SCAN+rVV10", "starting_structure": "a calculated one from the Alexandria database"}, "values": {"band_gap_eV": 0.89, "gap_type": "indirect, but nearly direct", "valence_top_at": "near k = (0.86, 0.21, 0.13)", "conduction_bottom_at": "near k = (0.9, 0.26, 0.07)", "least_direct_gap_eV": 0.91, "least_direct_gap_at": "near k = (0.85, 0.25, 0.14)", "numerical_error_eV": 0.06, "quasiparticle_weight_at_valence_top": 0.76, "quasiparticle_weight_at_conduction_bottom": 0.77, "gap_between_the_same_states_in_r²SCAN_eV": 0.6, "gap_between_the_same_states_with_bare_exchange_eV": 4.8, "band_gap_with_spin_orbit_eV": 0.57, "valence_top_with_spin_orbit_at": "zone-boundary point k = (1, 0, 0)", "conduction_bottom_with_spin_orbit_at": "near k = (0.81, 0.25, 0.16)", "least_direct_gap_with_spin_orbit_eV": 0.61}, "ground_state": {"method": "r²SCAN+rVV10", "program": "dft", "energy_above_hull_meV_per_atom": 78, "band_gap_eV": 0.59, "band_gap_with_spin_orbit_eV": 0.26, "magnetic_order": "none"}, "notes_on_the_results": {"notes": ["G₀W₀ starts from r²SCAN without rVV10, whose gap on this structure is 0.60 eV.", "At their nearest, the two edges' k-points lie 0.05 Å⁻¹ apart.", "Other k-points, in another valley or along a flat band, lie so near an edge in energy that whether the gap is direct is too close to tell. Taken at face value, the conduction band is 0.04 eV higher at the zone-boundary point k = (0.5, 0.5, −0.5) than at a point near k = (0.9, 0.26, 0.07).", "On 24 k-points, with the screening and the empty bands cut off at 100 eV, G₀W₀'s gap is an unconverged 0.84 eV. Extrapolating the mesh, from 9 and 24 points, changes that by −0.01 eV. Extrapolating the basis, by runs with harder PAW files and cutoffs of up to 260 eV on a coarser mesh, and by a remainder that is fitted to higher cutoffs in small cells, changes it by +0.05 eV. An edge lies between the mesh's points, where the correction is interpolated. The numerical error is about ±0.06 eV, mostly from the basis.", "With the coupling, r²SCAN's least direct gap is 0.33 eV. Its bands are taken not to be inverted, since the states on the gap's two sides don't exchange their weights on the elements."]}, "run_times": {"this_property": ["G₀W₀@r²SCAN quasiparticle energies with their ground state, 3 runs (10 atoms): from 24 s (4 k-points, 849 bands, 100 eV screening cutoff) to 42 s (4 k-points, 923 bands, 105 eV screening cutoff) on 4 vCPUs (AMD EPYC), summing to 97 s.", "G₀W₀@r²SCAN quasiparticle energies with their ground state, 2 runs (10 atoms): 27 s (24 k-points, 849 bands, 100 eV screening cutoff) and 29 s (4 k-points, 1,730 bands, 165 eV screening cutoff) on 16 vCPUs (AMD EPYC).", "G₀W₀@r²SCAN quasiparticle energies with their ground state (10 atoms, 4 k-points, 3,332 bands, 260 eV screening cutoff): 86 s on 60 vCPUs (Intel Xeon).", "r²SCAN+rVV10 single point with band energies, 2 runs (10 atoms, 72 k-points): 16 s (bands at 8 k-points) and 17 s (bands at 4 k-points) on 4 vCPUs (AMD EPYC).", "r²SCAN single point, 2 runs (10 atoms): 8 s (30 k-points) and 19 s (120 k-points) on 4 vCPUs (AMD EPYC).", "r²SCAN single point with band energies, 3 runs (10 atoms, 72 k-points): from 9 s (bands at 44 k-points) to 14 s (bands at 130 k-points) on 16 vCPUs (AMD EPYC), summing to 32 s.", "r²SCAN single point with band energies (10 atoms, 72 k-points, bands at 21 k-points): 14 s on 4 vCPUs (AMD EPYC).", "r²SCAN+SOC single point with band energies, 2 runs (10 atoms, 48 k-points): 16 s (bands at 9 k-points) and 20 s (with a search for the band edges over many further k-points) on 16 vCPUs (AMD EPYC).", "r²SCAN single point with band energies, 2 runs (10 atoms): 14 s (72 k-points, bands at 4 k-points) and 16 s (48 k-points, bands at 9 k-points) on 4 vCPUs (AMD EPYC).", "Together these used 2.2 vCPU-hours."]}}